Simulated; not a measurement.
{"formula": "Ba7Ru4O15Cl2", "space_group": "R-3m", "property": "optical response and colour of a metal", "method": {"name": "r²SCAN", "program": "dft", "known_error": "In our tests on 21 metals, its reflectance near 633 nm missed the measured one by 4 percentage points in the median, but by 19 to 28 in copper, TiN and AuAl₂, and in an earlier test by 38 in VN."}, "notes": ["The spectrum is that of independent particles, without local fields or spin–orbit coupling. The free electrons' damping isn't calculated, but taken as 0.1 eV. The transitions between bands are smeared by 0.1 eV, and their lifetimes, which would smooth peaks and dips, are left out.", "A reflectance is a flat surface's at normal incidence, and the colour is that of its mirror reflection in daylight. They and ε are means over polarisations. The film is free-standing and has that mean ε, and the sunlight is AM1.5G. The sphere is far smaller than the wavelength, and a value for a range is a mean over photon energy. The dip is the lowest clear local minimum from 390 to 750 nm, and its place is only rough.", "These are the figures of the magnetic order that is given, and can change much with that order. The plasma energy and colour can be far off if the moments are false.", "The lowest plasmon is taken as the first energy at which ε₁ rises through zero with an ε₂ under 2, or under 5 if that zero is sharp. The strongest peak of energy loss can lie far higher.", "The remaining notes are on the crystal's structure and ground state.", "Without a U, r²SCAN can turn an insulating oxide or halide with moments into a metal.", "r²SCAN can give a metal moments that are too large, or that the real one lacks, and can choose the wrong order."], "caution": "The crystal's structure or ground state is in some doubt; see the notes after the results.", "values": {"unscreened_plasma_energy_of_free_electrons_eV": 1.19, "least_unscreened_plasma_energy_over_polarisations_eV": 0.0, "polarisation_of_plasmon_and_onset": "across c", "lowest_plasmon_eV": 0.68, "interband_onset_eV": null, "width_of_clear_window_above_plasmon_eV": 0.55, "reflectance_percent": {"450 nm": 16, "550 nm": 14, "633 nm": 11, "650 nm": 11}, "permittivity_at_633_nm": {"ε1": 4.0, "ε2": 0.43}, "dip_in_reflectance": {"wavelength_nm": 690, "reflectance_percent": 9}, "interband_ε2": {"0.5 eV": 0.51, "0.75 eV": 0.69, "1 eV": 1.6, "1.25 eV": 2.6, "1.5 eV": 3.5, "2 eV": 0.42, "3 eV": 1.8, "5 eV": 3.5}, "colour_CIELAB": {"L*": 45, "a*": -5, "b*": -5, "C*": 7}, "sunlight_absorbed_by_an_opaque_piece_percent": 84, "daylight_through_a_10_nm_film_percent": 90, "width_of_hyperbolic_range_eV": 0.3, "absorption_of_a_small_sphere_in_water_um2_per_um3": {"400 to 700 nm": 4.1, "700 to 1350 nm": 5.0}, "mean_interband_ε2_from_800_to_2500_nm": 1.8}, "structure": {"cell": {"a": 5.807, "c": 51.894}, "sites": [["Ba", "3a", 0, 0, 0], ["Ba", "6c", 0, 0, 0.0833], ["Ba", "6c", 0, 0, 0.2064], ["Ba", "6c", 0, 0, 0.2866], ["Ru", "6c", 0, 0, 0.3539], ["Ru", "6c", 0, 0, 0.4061], ["O", "9e", 0.5, 0, 0], ["O", "18h", 0.1515, 0.8485, 0.6212], ["O", "18h", 0.1604, 0.8396, 0.4245], ["Cl", "6c", 0, 0, 0.1441]], "relaxed_in": "r²SCAN", "starting_structure": "a measured one from the Crystallography Open Database"}, "ground_state": {"method": "r²SCAN", "program": "dft", "energy_above_hull_meV_per_atom": 0, "magnetic_order": "ferrimagnetic", "kind_of_order_is_decided_in_this_method": false}, "notes_on_the_results": {"notes": ["The free electrons' plasma energy is 1.19 eV (1.5 across c and 0.0 along c). The plasmon is given for light polarised across c, where the crystal conducts best. With the transitions between bands, the lowest plasmon lies at 0.68 eV, where that polarisation's ε₁ rises through zero and ε₂, with the free electrons' part, is 1.2. By axis, the lowest plasmons are: 0.68 eV across c and none under 8 eV along c.", "Up to 8 eV, the mean ε₂ of the transitions between bands has local peaks of 3.4 at 1.4 eV, 2.6 at 3.3 eV, 3.9 at 5.5 eV and 4.8 at 6.6 eV. For light polarised across c, the ε₂ of the transitions between bands is already over 1 at 0.3 eV, the lowest energy that is looked at, so no onset is given. But it falls under 1 higher up. Counting only energies below 5 eV, it stays there longest from 1.62 eV, and that stretch ends at 2.41 eV. It stays under 1 from the plasmon up to 1.23 eV, which is a clear window of 0.55 eV.", "At 633 nm, depending on the polarisation, it reflects 13% across c and 9% along c, a contrast of 4 points.", "Between 0.5 and 5 eV, a small sphere of it in water absorbs with its most prominent peak at 0.55 eV, where its cross-section for each volume is 20 μm² per μm³ and ε is −3.0 + 1.9i for the polarisation that absorbs most. The sphere's plasmon needs ε₁ near −3.5 and a small ε₂.", "From 0.3 eV, the lowest energy that is looked at, to 0.60 eV the crystal is hyperbolic: ε₁ is negative for one polarisation and positive for another, and in both larger in size than ε₂. The loss matters least at 0.40 eV, where ε is −10 + 4.6i across c and 7.6 + 0.01i along c. Its upper end is set by the negative ε₁, and just beyond it ε is −1.4 + 1.4i across c.", "The remaining notes are on the crystal's structure and ground state.", "The magnetic order is undecided, since the lowest states are too close to rank with confidence.", "The Ru ions lie on a symmetry axis and, by a rough count from the net moment, may have their d level partly filled, and no run started from a Jahn–Teller distortion that alternates from ion to ion. So r²SCAN could have missed a gap that needs such a distortion, or an order of the orbitals or charges.", "The ground state leaves out spin–orbit coupling, which is strong on Ru, and can change or remove the moments, and with them the order and any gap."]}, "run_times": {"this_property": ["r²SCAN single point with independent-particle optics (28 atoms, 200 k-points, 323 bands, k·p interpolation between the k-points, spin-polarised): 2.9 min on 16 vCPUs (AMD EPYC)."]}}